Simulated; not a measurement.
{"material": "Hf0.5Zr0.5O2 with Ga on 6.25% of the cation sites and compensating vacancies on 1.56% of the O sites, as a (111) film at +2% biaxial strain", "series": ["Hf0.5Zr0.5O2 with 2 X on cation sites and 1 anion vacancy, in a cell of 32 formula units, as a (111) film at +2% strain: the element X changes", "Hf0.5Zr0.5O2 with 2 Ga on cation sites and 1 anion vacancy, in a cell of 32 formula units, as a (111) film: the strain changes", "Fluorite oxides with 2 Ga on cation sites and 1 anion vacancy, in a cell of 32 formula units, as a (111) film at +2% strain: the host changes", "Hf0.5Zr0.5O2 with 2n Ga on cation sites and n anion vacancies, in a cell of 32 formula units, as a (111) film at +2% strain: the number n changes"], "method": "Plane-wave PAW DFT in our DFT code, with static nuclei, in a neutral periodic cell of 32 formula units, Hf15Zr15Ga2O63. Structures were searched with the learned potential PET-MAD, which also proposed the steps, and relaxed on r²SCAN+rVV10's forces at the k-point (¼, ¼, ¼). Values in r²SCAN, PBEsol and LDA are each relaxed again in that functional, on its own lattice, and HSE06's are single points on the r²SCAN+rVV10 structures. Energies, gaps and charges are taken on four k-points that include Γ, after a search for lower electronic states, which also tries spin in the main method, and in the others if the gap is narrow. A gap is between the last filled and the first empty level there, a defect's included. The smooth cutoff is centred at 570 eV, or 510 eV in HSE06. The film is a bulk cell with no surfaces, whose plane is held at this strain from the same composition's stress-free polar phase (positive is tensile). It can stretch and shear out of that plane. The polar phase's long axis is a, its polar and spacer layers alternate along b, and its polar axis is c. Space groups are those of the pure oxides. The starting state was tested for a plateau by relaxing its atoms further, towards 0.001 eV/Å, and then its cell if they moved, and any fall of over 0.5 meV per formula unit was kept. The reversed states and any minimum on a route weren't tested so. The cations are in one fixed quasi-random arrangement. Coordinations are Hoppe's effective ones, with their weighted bond lengths. The dopants' and vacancies' sites aren't searched again in the reversed state, so it can differ in energy. Uniform reversal is a climbing elastic band on which the rows of anions along c are held in step, as is the ions' net shift along a and b. The atoms are otherwise free. A barrier is its top over the starting state. That top wasn't tested for a second unstable direction, so a lower way may lie beside it. The polarisation is half the charge that a reversal moves along c, by Berry phases. Those phases, and the images' and the reversed state's energies, are at (¼, ¼, ¼). The steepest slope is the field along c at which the band's own path would run downhill throughout. Nothing is relaxed in a field, so it only estimates the intrinsic coercive field. Real films switch by nuclei and moving walls, at lower fields. The free path holds no atoms, and its barrier depends on the cell's size. It was searched with PET-MAD, on which its way between the saddles rests. The other methods have only the saddle that is highest in the main one.", "known_errors": ["The checks against measurements give mean differences, for r²SCAN+rVV10 unless another method is named. Our marks were set beforehand. A value's is in brackets, and changes between compositions or stresses have to be within 50% of their size, with 80% going the right way.", "The polarisation by the tetragonal route, against spontaneous ones inferred from Y-doped HfO2 films: 12% off on 3 values (mark 20%). This met our marks.", "That polarisation, against √3 times the remanent one of (111) HfO2 films with Ce, Y or Zr: 2.1 times as large on 5 values (mark 20%); the changes are 46% off; 2 of 2 go the right way. This missed our marks. A remanent value counts only the part of a film that is polar and switches.", "The steepest slope of a uniform reversal's energy against its polarisation, on the route where it's least, against the coercive fields along c of (111) HfO2 films with Ce, Y or Zr: 7.7 times as large on 5 values (mark 50%). This missed our marks. Films switch by nuclei and moving walls.", "Barriers have no measured values. Other dopants weren't checked, nor the effects of vacancies or strain.", "VASP's r²SCAN+rVV10 differs by 4% on 22 barriers (of 74 meV per formula unit on average).", "In undoped crystals, on 24 barriers (of 106 meV per formula unit on average), the differences from the RPA are 5% for r²SCAN+rVV10, 7% for r²SCAN, 5% for PBEsol, 9% for LDA and 12% for HSE06.", "The free path is searched twice, the second time harder, and the lower sound one is kept. ", "Our DFT code warns that the Berry phases' mesh is coarse, but 2×2×4 k-points changed 15 polarisations by 0.3% at most.", "Another quasi-random arrangement of the dopants changed 48 uniform barriers by 11% on average, and 37 meV per formula unit at most."], "doubts": ["Some of these results are doubtful; see the notes after them."], "starting_state": {"r²SCAN+rVV10": {"a_b_c_A": [5.295, 5.059, 5.086], "angles_deg": [91.6, 91.4, 91.4], "volume_per_cation_site_A3": 34.02, "by_element": {"Ga": {"coordination": 5.1, "bond_A": 1.98, "bader_charge_e": 2.0}, "Hf": {"coordination": 6.5, "bond_A": 2.132, "bader_charge_e": 2.73}, "Zr": {"coordination": 6.4, "bond_A": 2.142, "bader_charge_e": 2.69}, "O": {"coordination": 3.3, "bond_A": 2.128, "bader_charge_e": -1.35}}, "mean_anion_shifts_from_fluorite_A": {"tetragonal_along_a": 0.365, "polar_along_c": 0.23, "antipolar_along_c": 0.247}, "mean_stress_in_the_plane_GPa": 5.2}, "gap_eV": {"r²SCAN+rVV10": 3.93, "HSE06": 5.06}}, "uniform_reversal": {"by the tetragonal structure": {"motion": "The threefold oxygens go back through their fluorite sites, and the same layers end polar.", "no_band_to_a_reversed_state": "In r²SCAN+rVV10 the reversed state relaxed to a structure nearer to the tetragonal phase. It ended 0.25 Å rms from the pure tetragonal phase, with 0 atoms over 0.7 Å from its sites, and 12% of the way to the antipolar phase.", "r²SCAN+rVV10": {"tetragonal_minimum": "a distorted one, in which only 53% of the Hf and Zr that could have eight bonds keep them", "anions'_mean_travel_against_the_cations_A": 0.24, "effective_charge_of_an_anion_over_that_travel_e": -1.95, "images": {"charge_switched_uC_per_cm2": [0.0, 6.9, 14.9, 24.9, 30.9, 37.2, 43.5], "energy_meV_per_formula_unit": [0.0, 5.7, 16.5, 22.0, 19.6, 12.3, 7.2], "largest_force_left_eV_per_A": 0.05}}, "top": {"r²SCAN+rVV10": {"a_b_c_A": [5.255, 5.083, 5.085], "angles_deg": [91.4, 91.9, 91.5], "volume_per_cation_site_A3": 33.92, "by_element": {"Ga": {"coordination": 4.3, "bond_A": 1.921, "bader_charge_e": 1.99}, "Hf": {"coordination": 6.1, "bond_A": 2.115, "bader_charge_e": 2.73}, "Zr": {"coordination": 6.2, "bond_A": 2.136, "bader_charge_e": 2.69}, "O": {"coordination": 3.1, "bond_A": 2.112, "bader_charge_e": -1.35}}, "mean_anion_shifts_from_fluorite_A": {"tetragonal_along_a": 0.331, "polar_along_c": 0.088, "antipolar_along_c": 0.108}, "mean_stress_in_the_plane_GPa": 3.4}, "gap_eV": {"r²SCAN+rVV10": 4.14, "HSE06": 5.27}}}, "with the layers changing roles": {"motion": "The spacer layers turn polar as the polar ones turn into spacers. Halfway is the Pbcn structure, or the tetragonal one where the antipolar shift vanishes.", "barrier_meV_per_formula_unit": {"r²SCAN+rVV10": 29.3, "HSE06": 27.8}, "polarisation_uC_per_cm2": {"r²SCAN+rVV10": 36.5}, "steepest_slope_as_a_field_there_and_back_MV_per_cm": {"r²SCAN+rVV10": [8.5, 2.4]}, "reversed_state's_energy_meV_per_formula_unit": {"r²SCAN+rVV10": 25.5}, "antipolar_shift_near_halfway_A": {"r²SCAN+rVV10": 0.06}, "r²SCAN+rVV10": {"polarisation_normal_to_the_film_uC_per_cm2": 20.7, "anions'_mean_travel_against_the_cations_A": 0.402, "effective_charge_of_an_anion_over_that_travel_e": -1.96, "images": {"charge_switched_uC_per_cm2": [0.0, 0.6, 2.7, 6.4, 11.7, 17.4, 21.5, 24.0, 29.2, 43.8, 58.8, 65.7, 73.0], "energy_meV_per_formula_unit": [0.0, 0.2, 1.4, 6.3, 15.4, 21.5, 23.8, 24.2, 23.8, 26.0, 29.3, 28.4, 25.5], "largest_force_left_eV_per_A": 0.07}}, "top": {"r²SCAN+rVV10": {"a_b_c_A": [5.256, 5.075, 5.097], "angles_deg": [91.3, 91.8, 91.6], "volume_per_cation_site_A3": 33.95, "by_element": {"Ga": {"coordination": 4.5, "bond_A": 1.938, "bader_charge_e": 1.99}, "Hf": {"coordination": 6.1, "bond_A": 2.116, "bader_charge_e": 2.73}, "Zr": {"coordination": 6.2, "bond_A": 2.132, "bader_charge_e": 2.69}, "O": {"coordination": 3.1, "bond_A": 2.112, "bader_charge_e": -1.35}}, "mean_anion_shifts_from_fluorite_A": {"tetragonal_along_a": 0.332, "polar_along_c": -0.088, "antipolar_along_c": 0.101}, "mean_stress_in_the_plane_GPa": 3.6}, "gap_eV": {"r²SCAN+rVV10": 4.16, "HSE06": 5.29}}}, "across the cation planes": {"motion": "The threefold oxygens go on through a plane of cations, by the Pbcm structure. That moves charge the opposite way to the other two routes.", "barrier_meV_per_formula_unit": {"r²SCAN+rVV10": 162.0, "r²SCAN": 175.5, "PBEsol": 159.2, "LDA": 156.6, "HSE06": 189.2}, "polarisation_uC_per_cm2": {"r²SCAN+rVV10": 75.1, "r²SCAN": 77.9, "PBEsol": 74.0, "LDA": 73.2}, "steepest_slope_as_a_field_there_and_back_MV_per_cm": {"r²SCAN+rVV10": [16.0, 15.4], "r²SCAN": [17.0, 15.6], "PBEsol": [16.1, 16.0], "LDA": [16.9, 17.3]}, "reversed_state's_energy_meV_per_formula_unit": {"r²SCAN+rVV10": 11.8, "r²SCAN": 11.2, "PBEsol": 11.5, "LDA": 12.0}, "r²SCAN+rVV10": {"polarisation_normal_to_the_film_uC_per_cm2": 42.7, "anions'_mean_travel_against_the_cations_A": 0.801, "effective_charge_of_an_anion_over_that_travel_e": -2.02, "images": {"charge_switched_uC_per_cm2": [0.0, 7.7, 18.7, 34.5, 54.2, 76.1, 98.9, 116.8, 130.9, 141.3, 150.3], "energy_meV_per_formula_unit": [0.0, 9.0, 38.0, 89.1, 138.7, 161.7, 142.2, 97.1, 51.7, 21.2, 11.8], "largest_force_left_eV_per_A": 0.07}}, "top": {"r²SCAN+rVV10": {"a_b_c_A": [5.297, 5.004, 5.07], "angles_deg": [92.5, 91.6, 91.9], "volume_per_cation_site_A3": 33.53, "by_element": {"Ga": {"coordination": 4.3, "bond_A": 1.933, "bader_charge_e": 1.97}, "Hf": {"coordination": 6.2, "bond_A": 2.128, "bader_charge_e": 2.72}, "Zr": {"coordination": 6.1, "bond_A": 2.138, "bader_charge_e": 2.67}, "O": {"coordination": 3.0, "bond_A": 2.109, "bader_charge_e": -1.35}}, "mean_anion_shifts_from_fluorite_A": {"tetragonal_along_a": 0.352, "polar_along_c": 0.636, "antipolar_along_c": 0.638}, "mean_stress_in_the_plane_GPa": 7.5}, "gap_eV": {"r²SCAN+rVV10": 3.78, "HSE06": 4.88}}}}, "easiest_uniform_route": {"r²SCAN+rVV10": "with the layers changing roles", "HSE06": "with the layers changing roles"}, "lowest_free_path_found": {"search": "PET-MAD relaxed 8 paths, towards 2 reversed states. The one that was kept, by its r²SCAN+rVV10 top, began as the route with the layers changing roles, taken as a moving front. It has 2 high summits in PET-MAD, of which r²SCAN+rVV10 refined 1.", "barrier_meV_per_formula_unit": {"r²SCAN+rVV10": 25.6, "r²SCAN": 23.3, "PBEsol": 24.9, "LDA": 27.8, "HSE06": 22.3}, "note": "Its rows of oxygen are in step at its top, as at a saddle of uniform reversal, though a single atom can lead the motion there. That top is lower than the bands above found.", "r²SCAN+rVV10": {"barrier_eV_per_cell": 0.82, "rows_of_oxygen_at_the_top": {"under a fifth of the way": 0, "on their way": 0, "over four fifths of the way": 16}}, "top": {"r²SCAN+rVV10": {"a_b_c_A": [5.274, 5.071, 5.1], "angles_deg": [91.3, 91.5, 91.5], "volume_per_cation_site_A3": 34.06, "by_element": {"Ga": {"coordination": 4.6, "bond_A": 1.943, "bader_charge_e": 1.99}, "Hf": {"coordination": 6.3, "bond_A": 2.124, "bader_charge_e": 2.73}, "Zr": {"coordination": 6.2, "bond_A": 2.133, "bader_charge_e": 2.69}, "O": {"coordination": 3.2, "bond_A": 2.118, "bader_charge_e": -1.35}}, "mean_anion_shifts_from_fluorite_A": {"tetragonal_along_a": 0.355, "polar_along_c": -0.159, "antipolar_along_c": 0.182}, "mean_stress_in_the_plane_GPa": 3.9}, "gap_eV": {"r²SCAN+rVV10": 4.07, "HSE06": 5.2}}}, "changes": {"from": "Hf0.5Zr0.5O2 with Ga on 6.25% of the cation sites and compensating vacancies on 1.56% of the O sites, as a (111) film at 0% biaxial strain", "the barrier to uniform reversal with the layers changing roles, in meV per formula unit": {"r²SCAN+rVV10": -14.0, "HSE06": -11.7, "methods_agree_on_the_sign": "yes among these, but there is no value in r²SCAN, PBEsol and LDA"}, "the barrier to uniform reversal across the cation planes, in meV per formula unit": {"r²SCAN+rVV10": 20.0, "r²SCAN": 20.5, "PBEsol": 17.6, "LDA": 18.2, "HSE06": 18.9, "methods_agree_on_the_sign": "yes"}, "the barrier on the lowest free path found, in meV per formula unit": {"r²SCAN+rVV10": -4.1, "r²SCAN": -4.4, "PBEsol": -4.0, "LDA": -2.8, "HSE06": -3.2, "methods_agree_on_the_sign": "yes", "note": "The two paths differ in kind, as only one has its rows in step at its top."}, "the polarisation that reverses across the cation planes, in μC/cm²": {"r²SCAN+rVV10": 3.8, "r²SCAN": 5.3, "PBEsol": 3.5, "LDA": 2.8, "methods_agree_on_the_sign": "yes"}}, "r²SCAN+rVV10_structure_at_the_top_with_the_layers_changing_roles": {"cell_A": [[10.51, -0.108, -0.131], [-0.186, 10.147, -0.131], [-0.186, -0.108, 10.192]], "fractional_positions": {"Ga": "0.0101 0.0141 0.0216; 0.2434 0.4886 0.2621", "Hf": "0.0155 0.0032 0.5313; 0.9919 0.2587 0.7800; 0.0106 0.5035 0.5276; 0.9899 0.7637 0.2753; 0.2532 0.2551 0.4974; 0.2548 0.7288 0.4968; 0.4982 0.2485 0.2741; 0.4904 0.2538 0.7797; 0.5113 0.4942 0.0273; 0.5167 0.4892 0.5205; 0.4974 0.7430 0.2721; 0.7356 0.9934 0.7777; 0.7535 0.2435 0.0213; 0.7599 0.2472 0.5249; 0.7501 0.7549 0.0262", "Zr": "0.9929 0.2539 0.2664; 0.0090 0.5066 0.0285; 0.9764 0.7621 0.7782; 0.2387 0.9966 0.2605; 0.2650 0.0084 0.7448; 0.2515 0.2579 0.0220; 0.2530 0.4860 0.7574; 0.2546 0.7365 0.0285; 0.5001 0.9942 0.0247; 0.5076 0.9860 0.5182; 0.4803 0.7482 0.7732; 0.7433 0.9956 0.2739; 0.7512 0.4934 0.2726; 0.7410 0.4915 0.7754; 0.7544 0.7497 0.5230", "O": "0.1581 0.1217 0.1305; 0.0904 0.1246 0.3804; 0.1734 0.1149 0.6115; 0.0876 0.1095 0.8787; 0.0982 0.3663 0.1372; 0.1564 0.3866 0.3885; 0.1024 0.3662 0.6427; 0.1453 0.3827 0.8933; 0.1653 0.6107 0.1501; 0.0851 0.6392 0.4027; 0.1633 0.6148 0.6361; 0.0873 0.6657 0.9124; 0.0945 0.8731 0.1215; 0.1489 0.8753 0.3928; 0.0988 0.8871 0.6806; 0.4089 0.1416 0.1209; 0.3432 0.1236 0.3770; 0.4183 0.1110 0.6422; 0.3362 0.1491 0.8735; 0.3522 0.3877 0.1567; 0.4100 0.3570 0.4101; 0.3536 0.3584 0.6497; 0.3961 0.3854 0.8996; 0.4155 0.6444 0.1113; 0.3419 0.6130 0.3653; 0.4097 0.6168 0.6245; 0.3289 0.6393 0.8702; 0.3495 0.8850 0.1412; 0.3977 0.8600 0.3909; 0.3473 0.8635 0.6326; 0.3749 0.8854 0.8882; 0.6582 0.1077 0.1256; 0.5874 0.1046 0.3738; 0.6720 0.0982 0.6188; 0.5850 0.1061 0.8754; 0.6027 0.3628 0.1467; 0.6560 0.3640 0.3963; 0.6034 0.3560 0.6461; 0.6441 0.3632 0.8989; 0.6625 0.6095 0.1271; 0.5913 0.6050 0.3756; 0.6670 0.6017 0.6227; 0.5794 0.6039 0.8714; 0.5960 0.8635 0.1437; 0.6473 0.8623 0.3941; 0.5974 0.8574 0.6460; 0.6371 0.8627 0.8974; 0.9071 0.1258 0.1202; 0.8371 0.1469 0.3714; 0.9225 0.1446 0.6217; 0.8303 0.1532 0.8621; 0.8510 0.3732 0.1451; 0.9054 0.3905 0.3925; 0.8541 0.3826 0.6478; 0.8973 0.3938 0.8955; 0.9096 0.6296 0.1375; 0.8397 0.6456 0.3772; 0.9109 0.6387 0.6321; 0.8310 0.6461 0.8794; 0.8422 0.8645 0.1647; 0.9004 0.8915 0.4037; 0.8479 0.8828 0.6538; 0.8961 0.8989 0.9099"}}, "notes_on_the_results": {"doubts": ["In r²SCAN, the reversed state of the route with the layers changing roles relaxed to a structure nearer to the tetragonal phase. It ended 0.26 Å rms from the pure tetragonal phase, with 0 atoms over 0.7 Å from its sites, and 10% of the way to the antipolar phase.", "In PBEsol, the reversed state of the route with the layers changing roles relaxed to a structure nearer to the tetragonal phase. It ended 0.26 Å rms from the pure tetragonal phase, with 0 atoms over 0.7 Å from its sites, and 10% of the way to the antipolar phase.", "In LDA, the reversed state of the route with the layers changing roles relaxed to a structure nearer to the tetragonal phase. It ended 0.26 Å rms from the pure tetragonal phase, with 0 atoms over 0.7 Å from its sites, and 14% of the way to the antipolar phase.", "The free path reaches the same state as the route with the layers changing roles over a lower top whose rows are also in step, so that band's barrier may be only an upper bound. The rest of the free path needn't be uniform, though."]}, "run_times": ["tighter r²SCAN+rVV10 relaxations of the phases in our DFT code, 6 runs (95 atoms): 42 to 129 s each on 8 vCPUs (AMD EPYC, Intel Xeon).", "one route's r²SCAN+rVV10 relaxations and elastic bands in our DFT code, with starts and steps from PET-MAD, 3 runs (95 atoms): 1,051 to 2,068 s each on 8 vCPUs (AMD EPYC, Intel Xeon).", "a search for paths with PET-MAD, and its r²SCAN+rVV10 saddles in our DFT code, 2 runs (95 atoms): 522 to 1,513 s each on 16 vCPUs (AMD EPYC, Intel Xeon).", "r²SCAN+rVV10 single points in our DFT code, with a search for lower electronic states and Bader charges (95 atoms): 1,439 s on 8 vCPUs (AMD EPYC).", "the phases, bands and saddle relaxed again in r²SCAN, in our DFT code, with steps from PET-MAD (95 atoms): 1,490 s on 8 vCPUs (AMD EPYC).", "tighter r²SCAN relaxations of the phases in our DFT code (95 atoms): 927 s on 8 vCPUs (Intel Xeon).", "r²SCAN single points in our DFT code, with a search for lower electronic states (95 atoms): 1,687 s on 8 vCPUs (Intel Xeon).", "the phases, bands and saddle relaxed again in PBEsol, in our DFT code, with steps from PET-MAD (95 atoms): 1,261 s on 8 vCPUs (Intel Xeon).", "tighter PBEsol relaxations of the phases in our DFT code (95 atoms): 200 s on 8 vCPUs (AMD EPYC).", "PBEsol single points in our DFT code, with a search for lower electronic states (95 atoms): 200 s on 8 vCPUs (AMD EPYC).", "the phases, bands and saddle relaxed again in LDA, in our DFT code, with steps from PET-MAD (95 atoms): 1,051 s on 8 vCPUs (Intel Xeon).", "tighter LDA relaxations of the phases in our DFT code (95 atoms): 184 s on 8 vCPUs (AMD EPYC).", "LDA single points in our DFT code, with a search for lower electronic states (95 atoms): 442 s on 8 vCPUs (Intel Xeon).", "HSE06 single points in our DFT code, with a search for lower electronic states (95 atoms): 3,470 s on 16 vCPUs (Intel Xeon 6975P-C).", "r²SCAN+rVV10 single points in our DFT code, with a search for lower electronic states and Berry phases (95 atoms): 2,654 s on 8 vCPUs (Intel Xeon).", "r²SCAN single points in our DFT code, with a search for lower electronic states and Berry phases (95 atoms): 877 s on 8 vCPUs (Intel Xeon).", "PBEsol single points in our DFT code, with a search for lower electronic states and Berry phases (95 atoms): 121 s on 8 vCPUs (AMD EPYC).", "LDA single points in our DFT code, with a search for lower electronic states and Berry phases (95 atoms): 156 s on 8 vCPUs (AMD EPYC).", "HSE06 single points in our DFT code, with a search for lower electronic states (95 atoms): 14 s on one H100."]}